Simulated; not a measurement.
{"formula": "Zr5Ru4Cu", "space_group": "P4/mmm", "property": "electric field gradients and quadrupole couplings", "method": {"name": "r²SCAN", "program": "dft", "known_error": "In our tests on 74 crystals, 83 quadrupole couplings of various elements lay typically 10% from the measured ones, and within 25% four times in five, though small ones can be far off."}, "notes": ["The gradients are for atoms at rest. Vzz is the tensor's principal value of largest size. A coupling is the size of eQVzz/h, for the isotope's tabulated quadrupole moment Q (Stone, IAEA, INDC(NDS)-0833, 2021). A site's number counts its element's sites in the structure's order."], "values": {"sites": {"Zr1": {"Vzz_1e21_V_per_m2": null}, "Zr2": {"Vzz_1e21_V_per_m2": null}, "Zr3": {"Vzz_1e21_V_per_m2": -0.76, "asymmetry": 0.0, "isotope": "91Zr", "quadrupole_coupling_size_MHz": 3.23, "highest_NQR_line_MHz": 0.97}, "Ru1": {"Vzz_1e21_V_per_m2": null}, "Ru2": {"Vzz_1e21_V_per_m2": null}, "Cu": {"Vzz_1e21_V_per_m2": 0.91, "asymmetry": 0.0, "Vzz_axis": "along c", "isotope": "63Cu", "quadrupole_coupling_size_MHz": 4.87, "highest_NQR_line_MHz": 2.43}}}, "structure": {"cell": {"a": 3.246, "c": 16.436}, "sites": [["Zr", "1a", 0, 0, 0], ["Zr", "2g", 0, 0, 0.1995], ["Zr", "2g", 0, 0, 0.3992], ["Ru", "2h", 0.5, 0.5, 0.0996], ["Ru", "2h", 0.5, 0.5, 0.2991], ["Cu", "1d", 0.5, 0.5, 0.5]], "relaxed_in": "r²SCAN", "starting_structure": "a calculated one from the Alexandria database"}, "ground_state": {"method": "r²SCAN", "program": "dft", "energy_above_hull_meV_per_atom": 16, "magnetic_order": "none"}, "notes_on_the_results": {"notes": ["In 10²¹ V/m², Vzz comes out as −0.42 (asymmetry 0.00) at Zr1, −0.26 (asymmetry 0.00) at Zr2, +0.33 (asymmetry 0.00) at Ru1 and −0.06 (asymmetry 0.00) at Ru2. That isn't given as a value, since it changes much with the k-points.", "By Löwdin's projections, Cu's d orbitals hold 9.66 electrons, and dxy + dx²−y² − (dxz + dyz)/2 − dz² is −0.02, with z along the axis of Vzz. These counts move charge from anions to cations, so they compare only between sites with like neighbours, and to about 0.03 electron. A positive imbalance makes Vzz more positive, but uneven p orbitals, which aren't counted, often outweigh it.", "At Zr3, a coarser mesh of k-points may change the gradient by up to a quarter, or by 0.04 × 10²¹ V/m² where it is small."]}, "run_times": {"this_property": ["r²SCAN single point with electric field gradients, 2 runs (10 atoms): 10 s (1,176 k-points) and 20 s (2,352 k-points) on 16 vCPUs (AMD EPYC).", "r²SCAN single point (10 atoms, 484 k-points): 25 s on 4 vCPUs (AMD EPYC).", "Together these used 9.7 vCPU-minutes."]}}